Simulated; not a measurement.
{"formula": "Ba2(CO3)F2", "space_group": "Pbcn", "property": "band gap under pressure", "method": {"name": "r²SCAN, from cells of slightly less and more volume with the shape and atoms relaxed, at 0 K", "program": "dft", "known_error": "In our tests of r²SCAN on nine mostly stiff crystals without moments, the gap's dE/d ln V was on average 1.0 eV from the measured one and its dE/dP 7 meV per GPa, though a soft crystal's error per GPa can be many times that."}, "notes": ["The remaining notes are on the crystal's structure and ground state.", "The gap in r²SCAN is typically 20 to 30% too narrow, by our tests."], "caution": "Some of these results are doubtful; see the notes after them.", "values": {"gap_slope_with_pressure_meV_per_GPa": null, "gap_slope_with_log_volume_eV": null, "least_direct_gap_slope_with_log_volume_eV": null, "hydrostatic_bulk_modulus_GPa": 57.1}, "structure": {"cell": {"a": 8.36, "b": 8.653, "c": 7.101}, "sites": [["Ba", "8d", 0.1874, 0.1613, 0.0359], ["C", "4c", 0, 0.5152, 0.25], ["O", "4c", 0, 0.6652, 0.25], ["O", "8d", 0.1283, 0.4412, 0.2067], ["F", "8d", 0.1186, 0.1185, 0.4063]], "relaxed_in": "r²SCAN", "starting_structure": "a guess, made by putting other elements into another crystal's structure, and relaxing or resizing it with learned potentials"}, "ground_state": {"method": "r²SCAN", "program": "dft", "energy_above_hull_meV_per_atom": 9, "band_gap_eV": 5.62, "magnetic_order": "none"}, "notes_on_the_results": {"notes": ["With 2% less and more volume (steps of 0.02 in ln V), and the shape and atoms relaxed, the pressure changes by +1.20 and −1.08 GPa, which is a bulk modulus of 57.1 GPa. Each 1% of volume changes a by 0.21%, b by 0.17% and c by 0.62%.", "The r²SCAN gap changes by +56 meV when squeezed and by −66 meV when stretched. Those make no single slope. The squeezed side alone gives a dE/d ln V of −2.80 eV and the stretched side −3.30, and neither counts as a result.", "The least direct gap changes by +56 meV when squeezed and by −66 meV when stretched. Those make no single slope. The squeezed side alone gives a dE/d ln V of −2.79 eV and the stretched side −3.29, and neither counts as a result."]}, "run_times": {"this_property": ["r²SCAN relaxation in a fixed cell, 6 runs (32 atoms, 72 k-points): from 17 s (4 steps) to 35 s (5 steps) on 16 vCPUs (AMD EPYC), summing to 2.4 min.", "r²SCAN single point with band energies, 3 runs (32 atoms, bands at 39 k-points): from 11 s to 15 s (both of those: 24 k-points) on 16 vCPUs (AMD EPYC), summing to 38 s.", "Together these used 49 vCPU-minutes."]}}